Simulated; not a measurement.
{"formula": "Al2BiSb", "space_group": "I-42d", "property": "lattice thermal conductivity", "of": {"temperature_K": 600}, "method": {"name": "the phonons' Boltzmann equation with three-phonon, four-phonon and isotope scattering, and wave-like tunnelling between branches, on forces from r²SCAN+rVV10", "program": "The DFT code, phono3py 4.13 and FourPhonon 1.3, with our own scripts for the force constants", "known_error": "In our test of r²SCAN near 300 K on 44 crystals that are bonded in three dimensions, it lay typically 13% above single crystals' measured values and 50% above polycrystals', and one in ten was off by a factor of 2."}, "notes": ["Bi and Sb are ordered here on sites with like surroundings, over which a real sample may mix them at random. The conductivity is the ordered model's. Scattering by disorder is left out, so the disordered alloy's may be several times lower, above all where it mixes unlike masses.", "The conductivity is a mean over directions, for the perfect lattice as it is at 0 K, whether or not that survives to this temperature.", "The force constants were fitted to the forces in 140 randomly displaced supercells, with Born charges found by perturbation theory with r²SCAN.", "The strongest bonds set the cubic forces' share, which says little of a loosely held atom.", "The carriers' medians are weighted by the heat that each mode carries, and that of the free path needn't be the product of the other two. These medians follow whichever modes still carry the heat, so more scattering can raise them.", "Branches are counted from the lowest at each wavevector.", "The phonons' mesh has 1,210 wavevectors, and a listed mode's share of the heat is that of all its equivalent wavevectors together. The modes nearest Γ also stand for the longer waves that the mesh misses, so their shares, and those of the lowest frequencies, depend on the mesh. The four-phonon rates are sampled at random, so the lifetime and share of a mode that is scattered mostly that way can be far off.", "Tunnelling between branches is in the conductivity, and is left out of the shares of the heat and of the medians.", "The grains' walls are taken to scatter every phonon. The values by axis within one grain have the bulk crystal's tunnelling.", "Wavevectors q are in the reciprocal axes of the conventional cell.", "The vibrations are calculated without spin–orbit coupling, which can shift them with such heavy atoms.", "The remaining notes are on the crystal's structure and ground state.", "The ground state's two gaps alone don't show whether spin–orbit coupling has inverted the bands.", "Without spin–orbit coupling, the gap in r²SCAN+rVV10 of a compound of Pb, Bi or Po can be far wider than the real one, as it is in PbTe and Bi₂Te₃.", "With spin–orbit coupling a gap in r²SCAN+rVV10 is usually too narrow, unless the bands are inverted, so it needn't be nearer the real one than the gap without."], "caution": "Some of these results are doubtful; see the notes after them.", "values": {"conductivity_W_per_m_K": 7.7, "conductivity_by_axis_W_per_m_K": {"a": 8.0, "b": 8.0, "c": 7.2}, "isotopically_pure_conductivity_W_per_m_K": 7.8, "conductivity_in_100_nm_grains_W_per_m_K": 3.6, "conductivity_by_axis_within_one_100_nm_grain_W_per_m_K": {"a": 3.8, "b": 3.8, "c": 3.3}, "frequency_below_which_heat_is_carried_in_100_nm_grains_cm-1": {"50%": 49, "90%": 99}, "percent_of_heat_by_the_lowest_three_branches_in_100_nm_grains": 53, "lattice_thermal_diffusivity_mm2_per_s": 5.8, "isochoric_heat_capacity_MJ_per_m3_K": 1.33, "heat_carriers": {"median_free_path_nm": 140, "median_speed_km_per_s": 2.0, "median_lifetime_ps": 69, "percent_of_heat_capacity_that_carries_half_the_heat": 0.97}, "frequency_below_which_heat_is_carried_cm-1": {"50%": 35, "90%": 82}, "percent_of_heat_by_frequency_cm-1": {"0 to 20": 21, "20 to 30": 21, "30 to 40": 18, "40 to 50": 14, "50 to 60": 6, "60 to 70": 5, "70 to 80": 5, "80 to 90": 3, "90 to 100": 3, "over 100": 5}, "percent_of_heat_by_branch": {"1": 26, "2": 29, "3": 20, "4": 3, "5": 3, "6": 4, "7 to 24": 16}, "modes_that_carry_the_most_heat": [{"branch": 3, "at": "q = (1/11, 0, 1/5)", "equivalent_wavevectors": 8, "frequency_cm-1": 30, "speed_km_per_s": 3.9, "lifetime_ps": 110, "percent_of_heat": 4.1}, {"branch": 3, "at": "q = (1/11, 0, 0)", "equivalent_wavevectors": 4, "frequency_cm-1": 19, "speed_km_per_s": 3.8, "lifetime_ps": 190, "percent_of_heat": 3.6}, {"branch": 2, "at": "q = (1/11, 0, 0)", "equivalent_wavevectors": 4, "frequency_cm-1": 13, "speed_km_per_s": 2.5, "lifetime_ps": 360, "percent_of_heat": 3.0}, {"branch": 1, "at": "q = (1/11, 0, 0)", "equivalent_wavevectors": 4, "frequency_cm-1": 13, "speed_km_per_s": 2.5, "lifetime_ps": 360, "percent_of_heat": 2.9}, {"branch": 2, "at": "q = (1/11, 0, 1/5)", "equivalent_wavevectors": 8, "frequency_cm-1": 19, "speed_km_per_s": 2.5, "lifetime_ps": 160, "percent_of_heat": 2.5}, {"branch": 3, "at": "q = (1/11, 1/11, 1/5)", "equivalent_wavevectors": 8, "frequency_cm-1": 38, "speed_km_per_s": 4.0, "lifetime_ps": 63, "percent_of_heat": 2.1}, {"branch": 3, "at": "q = (1/11, 1/11, 0)", "equivalent_wavevectors": 4, "frequency_cm-1": 29, "speed_km_per_s": 4.0, "lifetime_ps": 110, "percent_of_heat": 2.0}, {"branch": 1, "at": "q = (1/11, 0, 1/5)", "equivalent_wavevectors": 8, "frequency_cm-1": 13, "speed_km_per_s": 1.8, "lifetime_ps": 210, "percent_of_heat": 1.7}], "heat_capacity_weighted_anharmonic_linewidth_percent_of_frequency": 0.81, "cubic_forces_at_classical_thermal_displacements_percent_of_harmonic": 25, "four_phonon_percent_of_heat_carrying_phonons_scattering": 24, "tunnelling_percent_of_conductivity": 1}, "structure": {"cell": {"a": 6.247, "c": 12.489}, "sites": [["Al", "8d", 0.2591, 0.25, 0.125], ["Bi", "4a", 0, 0, 0], ["Sb", "4b", 0, 0, 0.5]], "relaxed_in": "r²SCAN+rVV10", "starting_structure": "a calculated one from the Alexandria database"}, "ground_state": {"method": "r²SCAN+rVV10", "program": "dft", "energy_above_hull_meV_per_atom": 14, "magnetic_order": "none"}, "notes_on_the_results": {"notes": ["The conductivity would be 46% higher without four-phonon scattering, and 1% higher in the relaxation-time approximation.", "Our own correction for the longest sound waves, which phono3py's mesh samples poorly, gives 12% of the conductivity.", "Tunnelling isn't calculated again for the mean values without four-phonon scattering, with one isotope of each element and in grains, but is held at 0.11 W/(m K).", "By the fitted force constants, the lowest optical mode at Γ is 52 cm⁻¹, moving the atoms mostly perpendicular to c, with 71% of its kinetic energy on Bi, 16% on Sb and 13% on Al; and the lowest mode of the waves that double the cell, at q = (1/2, 1/2, 0), is 40 cm⁻¹, moving the atoms mostly perpendicular to c, with 63% of its kinetic energy on Bi, 25% on Sb and 13% on Al. Under 40 cm⁻¹ the fit can be off by tens of cm⁻¹, and can hide a weak instability.", "A separate calculation of its harmonic spectrum, by frozen waves, found no imaginary mode at its own wavevectors."]}, "run_times": {"this_property": ["Drawing of randomly displaced supercells: 1 s on 4 vCPUs (AMD EPYC).", "r²SCAN+rVV10 single point, 128 runs: from 7 s (24 atoms, 12 k-points) to 27 s (40 atoms, 12 k-points) on 16 vCPUs, summing to 27 min.", "r²SCAN+rVV10 single point, 16 runs (24 atoms, 9 k-points): 19 to 28 s each on 4 vCPUs (AMD EPYC), summing to 6.6 min.", "r²SCAN DFPT permittivity and Born charges with their ground state (8 atoms, 5×5×5 k-mesh, 9×9×9 k-mesh for the density and further k-points of its own for the field's response): 66 s on 16 vCPUs (AMD EPYC).", "phono3py and FourPhonon, phonon Boltzmann transport with three-phonon scattering and randomly sampled four-phonon processes, after a fit of force constants to given forces (8 atoms, 1,210 three-phonon q-points): 3.2 min on 16 vCPUs (AMD EPYC).", "Together these used 8.8 vCPU-hours."]}}